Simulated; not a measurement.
{"formula": "La2HfPt4Ge3", "space_group": "P-4m2", "property": "electric field gradients and quadrupole couplings", "method": {"name": "r²SCAN", "program": "dft", "known_error": "These runs use's own PAW data, which differ from the ground state's."}, "notes": ["The gradients are for atoms at rest. Vzz is the tensor's principal value of largest size. A coupling is the size of eQVzz/h, for the isotope's tabulated quadrupole moment Q (Stone, IAEA, INDC(NDS)-0833, 2021). A site's number counts its element's sites in the structure's order.", "Spin–orbit coupling is left out, which can move the gradients at and beside Hf and Pt. In our tests it moved some heavy elements' by next to nothing, and Bi's in Bi₂Se₃ by over half."], "caution": "Some of these results are doubtful; see the notes after them.", "structure": {"cell": {"a": 4.369, "c": 10.573}, "sites": [["La", "2g", 0, 0.5, 0.2646], ["Hf", "1a", 0, 0, 0], ["Pt", "1c", 0.5, 0.5, 0.5], ["Pt", "1d", 0, 0, 0.5], ["Pt", "2g", 0, 0.5, 0.8595], ["Ge", "1b", 0.5, 0.5, 0], ["Ge", "2g", 0, 0.5, 0.6258]], "relaxed_in": "r²SCAN", "starting_structure": "a calculated one from the Alexandria database"}, "values": {"sites": {"La": {"Vzz_1e21_V_per_m2": 6.79, "asymmetry": 0.24, "isotope": "139La", "quadrupole_coupling_size_MHz": 33.8, "highest_NQR_line_MHz": 7.21}, "Hf": {"Vzz_1e21_V_per_m2": 13.1, "asymmetry": 0.0, "isotope": "177Hf", "quadrupole_coupling_size_MHz": 1064, "highest_NQR_line_MHz": 228}, "Pt1": {"Vzz_1e21_V_per_m2": 1.64, "asymmetry": 0.0, "Vzz_axis": "along c"}, "Pt2": {"Vzz_1e21_V_per_m2": 0.64, "asymmetry": 0.0, "Vzz_axis": "along c"}, "Pt3": {"Vzz_1e21_V_per_m2": 19.9, "asymmetry": 0.6, "Vzz_axis": "at right angles to c"}, "Ge1": {"Vzz_1e21_V_per_m2": 3.15, "asymmetry": 0.0, "isotope": "73Ge", "quadrupole_coupling_size_MHz": 14.9, "highest_NQR_line_MHz": 2.49}, "Ge2": {"Vzz_1e21_V_per_m2": 1.64, "asymmetry": 0.94, "isotope": "73Ge", "quadrupole_coupling_size_MHz": 7.77, "highest_NQR_line_MHz": 1.2}}}, "ground_state": {"method": "r²SCAN", "program": "dft", "energy_above_hull_meV_per_atom": 99, "magnetic_order": "none"}, "notes_on_the_results": {"notes": ["At Pt2, a coarser mesh of k-points changes the gradient by 7%.", "By Löwdin's projections in the DFT code, Pt1's d orbitals hold 9.00 electrons, and dxy + dx²−y² − (dxz + dyz)/2 − dz² is +0.03, with z along the axis of Vzz; Pt2's d orbitals hold 9.00 electrons, and dxy + dx²−y² − (dxz + dyz)/2 − dz² is −0.01, with z along the axis of Vzz; Pt3's d orbitals hold 8.89 electrons, and dxy + dx²−y² − (dxz + dyz)/2 − dz² is +0.06, with z along the axis of Vzz. These counts move charge from anions to cations, so they compare only between sites with like neighbours, and to about 0.03 electron. A positive imbalance makes Vzz more positive, but uneven p orbitals, which aren't counted, often outweigh it.", "The gradient at Pt1, Pt2 and Pt3 is what is left of large parts that cancel.", "At La, Hf, Ge1 and Ge2, a coarser mesh of k-points may change the gradient by up to a quarter, or by 0.04 × 10²¹ V/m² where it is small.", "We haven't compared a gradient at Pt1, Pt2 and Pt3 with measurement, so the known error doesn't cover it.", "Where the asymmetry is near 1, Vzz's sign and axis say little."]}, "run_times": {"this_property": ["r²SCAN single point with electric field gradients (10 atoms, 1,960 k-points): 4.5 min on 4 vCPUs (Intel Xeon).", "r²SCAN single point with electric field gradients on a coarser k-mesh as a check (10 atoms, 968 k-points): 1.9 min on 4 vCPUs (Intel Xeon).", "r²SCAN single point (10 atoms, 432 k-points): 77 s on 4 vCPUs (Intel Xeon).", "Together these used 31 vCPU-minutes."]}}